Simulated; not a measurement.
{"formula": "ZrTiZnAl", "space_group": "P4mm", "property": "orbital make-up of the electronic states", "method": {"name": "r²SCAN, with Löwdin's projections of the states", "program": "our DFT code", "known_error": "In our tests on 61 crystals, our DFT code and VASP agreed within 0.05 eV on a centre and 1 point on a share nine times in ten, but another choice of orbitals often changes a share by 10 to 60% of itself, and typically moves a centre by 0.1 eV, or by 0.3 for an early metal's d and 0.7 for a metal's p."}, "notes": ["Our DFT code projects the states on free atoms' orbitals, made orthogonal by Löwdin's method, and our own script averages over energy, so counts and shares are approximate.", "A shell's centre is the mean energy of the middle 80% of its filled states, over all its element's atoms, and its marks are the means around their 10% and 90% points. Its count includes its share of the bonds, so a formally empty shell has one too.", "In our tests against measurement (in arXiv:1505.05245 and arXiv:2007.11150), r²SCAN put the d states of Zn and Cd 1.6 to 3.2 eV too high.", "Energies are from the Fermi level, and states are counted down to −17 eV. A shell may have gaps between its marks, so its centre is a mean and needn't be a level. Weight in a distant band can pull a mark far out, and the centre too.", "Densities of states are of both spins, and are converged to about 5%, except beside narrow peaks and in dips. Those at the Fermi level are averaged over about 0.1 eV, so beside a steep edge they take in its tail.", "The rest of the states lies in shells that aren't named, such as most elements' outer s, or in no orbital, as between the atoms. Most metals' empty p shells aren't projected on, so their neighbours' counts and shares take in part of that weight.", "The remaining notes are on the crystal's structure and ground state.", "r²SCAN can give a metal moments that are too large, or that the real one lacks, and can choose the wrong order."], "caution": "The crystal's structure or ground state is in some doubt; see the notes after the results.", "values": {"filled_shells": {"Zr 4d": {"electrons_per_atom": 3.4, "centre_eV": -1.74, "lower_mark_eV": -4.8, "upper_mark_eV": -0.3}, "Ti 3d": {"electrons_per_atom": 3.0, "centre_eV": -1.57, "lower_mark_eV": -4.1, "upper_mark_eV": -0.3}, "Zn 3d": {"electrons_per_atom": 9.9, "centre_eV": -7.26, "lower_mark_eV": -7.5, "upper_mark_eV": -7.0}, "Al 3p": {"electrons_per_atom": 2.4, "centre_eV": -2.92, "lower_mark_eV": -6.3, "upper_mark_eV": -1.0}}, "states_at_the_fermi_level_per_eV_per_atom": 0.58, "mean_states_per_eV_per_atom_in_ranges_from_the_fermi_level": {"−1.5 to 0 eV": 0.73, "−0.3 to 0 eV": 0.66, "0 to 0.3 eV": 0.55, "0 to 1.5 eV": 0.74}, "shares_at_the_fermi_level_percent": {"Zr 4d": 44, "Ti 3d": 36, "Al 3p": 6, "Zn 3d": 1, "the rest": 13}, "states_at_the_fermi_level_per_eV_per_atom_of_its_element": {"Zr 4d": 1.02, "Ti 3d": 0.84, "Zn 3d": 0.015, "Al 3p": 0.15}}, "structure": {"cell": {"a": 2.947, "c": 7.969}, "sites": [["Zr", "1a", 0, 0, 0], ["Ti", "1a", 0, 0, 0.4916], ["Zn", "1b", 0.5, 0.5, 0.2584], ["Al", "1b", 0.5, 0.5, 0.7344]], "relaxed_in": "r²SCAN", "starting_structure": "a calculated one from the Alexandria database"}, "ground_state": {"method": "r²SCAN", "program": "our DFT code", "energy_above_hull_meV_per_atom": 70, "magnetic_order": "ferromagnetic", "kind_of_order_is_decided_in_this_method": false}, "notes_on_the_results": {"notes": ["Within 1.5 eV of the Fermi level the density of states, per eV and atom and averaged over about 0.1 eV, is highest (0.99) at the upper end of that range. Within 1.5 eV of the Fermi level it is lowest (0.54) at +0.10 eV.", "The remaining notes are on the crystal's structure and ground state.", "The magnetic order is undecided, since the lowest states are too close to rank with confidence."]}, "run_times": {"this_property": ["Our DFT code, r²SCAN single point with density of states (4 atoms, 720 k-points, 4,356-point k-mesh for the density of states, spin-polarised): 75 s on 4 vCPUs (AMD EPYC)."]}}